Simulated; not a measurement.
{"formula": "SrCa2", "space_group": "Immm", "property": "electric field gradients and quadrupole couplings", "method": {"name": "r²SCAN", "program": "dft", "known_error": "In our tests on 74 crystals, 83 quadrupole couplings of various elements lay typically 10% from the measured ones, and within 25% four times in five, though small ones can be far off."}, "notes": ["The gradients are for atoms at rest. Vzz is the tensor's principal value of largest size. A coupling is the size of eQVzz/h, for the isotope's tabulated quadrupole moment Q (Stone, IAEA, INDC(NDS)-0833, 2021)."], "caution": "Some of these results are doubtful; see the notes after them.", "structure": {"cell": {"a": 4.076, "b": 5.702, "c": 12.213}, "sites": [["Sr", "2a", 0, 0, 0], ["Ca", "4i", 0, 0, 0.3294]], "relaxed_in": "r²SCAN", "starting_structure": "a calculated one from the Alexandria database"}, "values": {"sites": {"Sr": {"Vzz_1e21_V_per_m2": -0.76, "asymmetry": 0.83, "isotope": "87Sr", "quadrupole_coupling_size_MHz": 5.59, "highest_NQR_line_MHz": 0.877}, "Ca": {"Vzz_1e21_V_per_m2": -0.11, "asymmetry": 0.53, "Vzz_axis": "along a", "isotope": "43Ca", "quadrupole_coupling_size_MHz": 0.111, "highest_NQR_line_MHz": 0.023}}}, "ground_state": {"method": "r²SCAN", "program": "dft", "energy_above_hull_meV_per_atom": 21, "magnetic_order": "none"}, "notes_on_the_results": {"notes": ["At Sr, a coarser mesh of k-points may change the gradient by up to a quarter, or by 0.04 × 10²¹ V/m² where it is small.", "Where the asymmetry is near 1, Vzz's sign and axis say little."]}, "run_times": {"this_property": ["r²SCAN single point with electric field gradients, 2 runs (3 atoms): 8 s (3,000 k-points) and 16 s (8,192 k-points) on 16 vCPUs (AMD EPYC)."]}}